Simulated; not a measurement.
{"formula": "Sc6Rh2Zn", "space_group": "Immm", "property": "electric field gradients and quadrupole couplings", "method": {"name": "r²SCAN", "program": "dft", "known_error": "In our tests on 74 crystals, 83 quadrupole couplings of various elements lay typically 10% from the measured ones, and within 25% four times in five, though small ones can be far off."}, "notes": ["The gradients are for atoms at rest. Vzz is the tensor's principal value of largest size. A coupling is the size of eQVzz/h, for the isotope's tabulated quadrupole moment Q (Stone, IAEA, INDC(NDS)-0833, 2021). A site's number counts its element's sites in the structure's order."], "caution": "Some of these results are doubtful; see the notes after them.", "values": {"sites": {"Sc1": {"Vzz_1e21_V_per_m2": -1.34, "asymmetry": 0.09, "Vzz_axis": "towards a neighbouring Rh", "isotope": "45Sc", "quadrupole_coupling_size_MHz": 7.12, "highest_NQR_line_MHz": 1.52}, "Sc2": {"Vzz_1e21_V_per_m2": 2.87, "asymmetry": 0.64, "Vzz_axis": "along b", "isotope": "45Sc", "quadrupole_coupling_size_MHz": 15.3, "highest_NQR_line_MHz": 3.13}, "Sc3": {"Vzz_1e21_V_per_m2": -3.16, "asymmetry": 0.06, "Vzz_axis": "towards a neighbouring Rh", "isotope": "45Sc", "quadrupole_coupling_size_MHz": 16.8, "highest_NQR_line_MHz": 3.6}, "Rh1": {"Vzz_1e21_V_per_m2": 12.1, "asymmetry": 0.25}, "Rh2": {"Vzz_1e21_V_per_m2": 6.71, "asymmetry": 0.35}, "Zn1": {"Vzz_1e21_V_per_m2": 1.38, "asymmetry": 0.54, "isotope": "67Zn", "quadrupole_coupling_size_MHz": 4.07, "highest_NQR_line_MHz": 1.16}, "Zn2": {"Vzz_1e21_V_per_m2": -3.01, "asymmetry": 0.91, "isotope": "67Zn", "quadrupole_coupling_size_MHz": 8.88, "highest_NQR_line_MHz": 2.39}}}, "structure": {"cell": {"a": 8.777, "b": 8.732, "c": 9.583}, "sites": [["Sc", "8l", 0, 0.2016, 0.1711], ["Sc", "8m", 0.3044, 0, 0.2407], ["Sc", "8n", 0.3203, 0.2806, 0], ["Rh", "4e", 0.1667, 0, 0], ["Rh", "4i", 0, 0, 0.3625], ["Zn", "2b", 0, 0.5, 0.5], ["Zn", "2d", 0.5, 0, 0.5]], "relaxed_in": "r²SCAN", "starting_structure": "a calculated one from the Alexandria database"}, "ground_state": {"method": "r²SCAN", "program": "dft", "energy_above_hull_meV_per_atom": 34, "magnetic_order": "none"}, "notes_on_the_results": {"notes": ["At Rh1, Rh2, Zn1 and Zn2, a coarser mesh of k-points may change the gradient by up to a quarter, or by 0.04 × 10²¹ V/m² where it is small.", "Where the asymmetry is near 1, Vzz's sign and axis say little."]}, "run_times": {"this_property": ["r²SCAN single point with electric field gradients, 2 runs (18 atoms): 15 s (256 k-points) and 24 s (8×8×8 k-mesh) on 16 vCPUs (AMD EPYC)."]}}